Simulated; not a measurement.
{"formula": "ZrCo2Al5", "space_group": "I4/mmm", "property": "magnetic ordering temperature, exchange couplings and magnons", "method": {"name": "r²SCAN linear response, with a classical Monte Carlo", "program": "The DFT code and UppASD 6.0.2"}, "notes": ["The spins are turned slightly, with all the electrons free to relax, and the energy is mapped on E = −Σ J e·e over pairs of unit vectors, so a positive J favours parallel spins.", "The Curie–Weiss temperature is much rougher than an ordering temperature, and can have the wrong sign where couplings compete.", "A coupling's neighbours are the number of such pairs that an atom of its first site has, on average.", "The remaining notes are on the crystal's structure and ground state.", "r²SCAN puts the magnetic metals Cr, Fe and Co too low in energy beside many of their compounds, so one that has been made can seem unstable, most of all where that element is among its competing phases."], "caution": "Some of these results are doubtful; see the notes after them.", "structure": {"cell": {"a": 3.959, "c": 14.611}, "sites": [["Zr", "2a", 0, 0, 0], ["Co", "4e", 0, 0, 0.2408], ["Al", "2b", 0, 0, 0.5], ["Al", "8g", 0, 0.5, 0.1509]], "relaxed_in": "r²SCAN", "starting_structure": "a calculated one, made by putting other elements into a structure from the Materials Project or the Crystallography Open Database and relaxing it with the learned potential PET-OMat"}, "values": {"curie_temperature_K": 29, "mean_field_temperature_K": 33, "curie_weiss_temperature_K": 33, "model_keeps_the_order": true, "magnon_bandwidth_meV": 91, "spin_wave_stiffness_meV_Å2": 492, "exchange_stiffness_pJ_per_m": 0.91, "mean_spins_with_what_they_induce_μB": {"Co": 0.26}, "chief_couplings": [{"pair": "Co–Co", "distance_Å": 2.81, "neighbours": 4, "J_meV": 0.58}, {"pair": "Co–Co", "distance_Å": 3.96, "neighbours": 4, "J_meV": -0.48}, {"pair": "Co–Co", "distance_Å": 5.6, "neighbours": 4, "J_meV": 0.61}, {"pair": "Co–Co", "distance_Å": 6.27, "neighbours": 8, "J_meV": 0.08}, {"pair": "Co–Co", "distance_Å": 7.57, "neighbours": 1, "J_meV": 0.76}, {"pair": "Co–Co", "distance_Å": 7.82, "neighbours": 8, "J_meV": 0.15}, {"pair": "Co–Co", "distance_Å": 9.62, "neighbours": 16, "J_meV": 0.08}]}, "ground_state": {"method": "r²SCAN", "program": "dft", "energy_above_hull_meV_per_atom": 14, "magnetic_order": "ferromagnetic", "kind_of_order_is_decided_in_this_method": false}, "notes_on_the_results": {"notes": ["In this calculation it is a metal.", "All of one atom's couplings add up to: Co +8.64 meV. The model fades them out between 12 and 24 Å, and each sum is of the faded ones, though the chief couplings are given whole. Couplings that aren't listed change these sums markedly.", "In the model this order is stable against every small turn, so no spiral, canting or other order lies lower.", "Moments this small change their size as they turn, which the model leaves out, so the temperatures may be wrong by a factor of two or more. Couplings that oppose this order cancel 34% of those that favour it. The Monte Carlo's figure is sensitive to errors in that share.", "The magnons are from linear spin-wave theory without anisotropy. Their stiffness is the geometric mean of three principal values that run from 380 to 810 meV Å². The higher magnons would be broadened by the electrons' spin flips. The model holds these small moments at a fixed size, so its magnons may be far off.", "The response is on a k-mesh of 1,125 points, with a smearing of 0.1 eV.", "A metal's distant couplings converge slowly. In our test on 142 metals of up to 16 atoms, by the force theorem, a k-mesh 1.5 times as fine, with the couplings faded out by 36 Å, changed the mean-field temperature by a median 1%. It changed those stiffnesses and magnon speeds that we would give as values by a median 3%, and one in ten by over 14%, and it reversed the order's stability against small turns in 9 of the metals.", "The remaining notes are on the crystal's structure and ground state.", "The magnetic order is undecided, since the lowest states are too close to rank with confidence. DFT often gives a metal weak moments that the real one lacks, so this one's may not be real."]}, "run_times": {"this_property": ["r²SCAN single point (8 atoms, 147 k-points, spin-polarised, light settings): 7 s on 4 vCPUs (AMD EPYC).", "r²SCAN single point with exchange couplings (8 atoms, 1,125 k-points, spin-polarised): 8.8 min on 4 vCPUs (Intel Xeon).", "UppASD, classical Heisenberg Monte Carlo temperature scan with the model's ground state and spin waves (2 spins and 1,022 couplings per cell, supercells of some thousands of spins): 7.0 min on 2 vCPUs (Intel Xeon).", "Together these used 50 vCPU-minutes."]}}